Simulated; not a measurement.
{"formula": "Mn2Pd9Zn", "space_group": "P4/mmm", "property": "magnetocrystalline anisotropy and orbital moments", "method": {"name": "r²SCAN with spin–orbit coupling, in the projected form, by second variation, summed by tetrahedra", "program": "dft", "known_error": "On 20 ferromagnetic metals in our tests, given their measured structures and orders, it had the measured easy direction for 16 and the anisotropy constant within a factor of two for 10, but another order can reverse its sign. r²SCAN has no unique form for spins that can tilt. On 60 random magnets with small cells, in the DFT code but with smearing, older PAW data and coarser k-meshes, the spin–orbit part in its multicollinear form, which we trust less, differed from the projected form's by a median of 21%, and had the other sign for 6. In the projected form, second variation came within 10% of self-consistent runs for 56 of the 58 of those that had both."}, "notes": ["The anisotropy is for 0 K, and includes the dipolar energy. We haven't tested the orbital moments against measurements.", "An element's sites are numbered as they come in the structure.", "The remaining notes are on the crystal's structure and ground state.", "r²SCAN can give a metal moments that are too large, or that the real one lacks, and can choose the wrong order."], "values": {"anisotropy_constant_MJ_per_m3": -0.32, "anisotropy_energy_meV_per_magnetic_atom": -0.18, "easy_plane_at_right_angles_to": "c", "direction_is_clear_of_the_k_point_error": true, "orbital_moments_μB": {"spins along c": {"Mn": 0.013, "Pd2": 0.02, "Pd3": 0.017, "Pd4": 0.011}, "spins along a": {"Mn": 0.014, "Pd2": 0.018, "Pd3": 0.019, "Pd4": 0.01}}}, "structure": {"cell": {"a": 3.89, "c": 11.69}, "sites": [["Mn", "2g", 0, 0, 0.3313], ["Pd", "1c", 0.5, 0.5, 0], ["Pd", "2e", 0, 0.5, 0.5], ["Pd", "2h", 0.5, 0.5, 0.3332], ["Pd", "4i", 0, 0.5, 0.1652], ["Zn", "1a", 0, 0, 0]], "relaxed_in": "r²SCAN", "starting_structure": "a calculated one from the Alexandria database"}, "ground_state": {"method": "r²SCAN", "program": "dft", "energy_above_hull_meV_per_atom": 19, "magnetic_order": "antiferromagnetic"}, "notes_on_the_results": {"notes": ["In the calculated order, spins are parallel out to 6.77 Å, and opposed in all of the Mn–Mn pairs at 7.75 Å and in none at 7.78 Å. The real crystal's pattern can be another.", "Spin–orbit coupling is added to the collinear state by second variation. In r²SCAN the spin moments within atomic spheres are Mn ±4.17, Pd2 ±0.25, Pd3 ±0.24, Pd4 ±0.13 μB.", "The spins lie in the plane at right angles to c. Along c they cost 0.177 meV per magnetic atom more, so K = −0.320 MJ/m³, to within about 0.021 from the k-points and how they are summed.", "In meV per magnetic atom, the energy along a less that along c is made of −0.018 from spin–orbit coupling in second variation with smearing, −0.020 from removing the smearing and −0.138 from the dipolar fields between the atoms (without a sample's shape). Half the change in each element's spin–orbit energy is Mn +0.005, Pd −0.017, Zn +0.001. That splits what two elements cause together equally between them, and would add up to the first part if second order were exact. Here the shares add up to −0.011, which is far from it, so they are at best a rough guide to which element causes the anisotropy.", "Orbital moments are means over a site's atoms, projected on orthogonalised (Löwdin) atomic orbitals, in second variation, and positive where parallel to the atom's spin.", "The dipolar part is summed over the spin density of the run without spin–orbit coupling. It leaves out each atom's field on itself, taking an atom to be all the points that lie nearest to it.", "In its projected form, r²SCAN sees the spin density only along the direction that is being tested, so a tilt of the spins away from that direction has no exchange field.", "The finest k-mesh has 800 points. The directions' energies are summed on it by tetrahedra, which have no smearing but converge more slowly with the k-mesh. The density, the spin and orbital moments and the elements' shares have a Gaussian smearing of 0.1 eV. The PAW data and the cutoff, of 528 eV, are the defaults of the DFT code."]}, "run_times": {"this_property": ["r²SCAN single point (24 atoms, 100 k-points, spin-polarised): 37 s on 8 vCPUs (Intel Xeon).", "NumPy and SciPy, dipolar sum over the spin density: 13 s on 8 vCPUs (Intel Xeon).", "r²SCAN single point with force-theorem magnetic anisotropy, continued from the converged state, 2 runs (24 atoms, 100 k-points, spin-polarised): 1.7 min and 5.1 min (800-point k-mesh for the non-self-consistent bands) on 8 vCPUs (Intel Xeon).", "Together these used 61 vCPU-minutes."]}}